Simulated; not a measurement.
{"step": "HCOOH* → CHOH* + O*", "covered_by": "PhMe*, 2 in the cell, or 1.1 a nm²", "abbreviations": {"PhMe": "toluene, C7H8"}, "face": "Mo(110)", "about": "Part of a network of reactions for the thermal atomic layer deposition of Mo on itself. The slab was cut from the crystal at rev-vdW-DF2's lattice (a = 3.149 Å), and is 6.7 Å thick, with its lowest 50% of atoms held. In rev-vdW-DF2's tests of this slab with Cl, CO and an adatom, a finer k-mesh than the energies' moved an energy of adsorption by up to 0.03 eV (1.5%), a wider cell (where the site was the same) by 0.02 eV (0.8%), and more held layers by 0.02 eV (0.9%), where the percentages are of those energies' mean size. ", "method": "Plane-wave PAW DFT in our DFT code. rev-vdW-DF2 made the structures and vibrations, from starts that learned potentials proposed, and r²SCAN+rVV10, optB88-vdW and RPBE are single points on those structures. optB88-vdW is close kin to rev-vdW-DF2, so their agreement shows little. RPBE has no dispersion, so it binds large fragments too weakly, to the slab and to each other. A star marks what is adsorbed. Energies are electronic, with no zero-point energy unless they say so. PET-MAD ran with D3 dispersion. The slab is Mo100, with its lowest 50 atoms held, in a cell of 1.75 nm² by 25 Å, with a dipole correction. Its k-mesh is 2×2 shifted for structures and 3×3 for energies, which are extrapolated from a Gaussian smearing of 0.2 eV. Each energy had a search for lower electronic states. rev-vdW-DF2's also tested for a magnet, and the other methods have spin only where it found one. In a bond or a structure the slab's atoms are marked (s) and the layer's (l), and z is from the slab's highest atom under the layer alone. Atoms count as bonded within 1.22 times the sum of their covalent radii plus 0.1 Å, and hollows of different stacking aren't told apart. Wavenumbers are with the slab held still, so by the reduced mass the stretch of a bond to one of its atoms is too low, by up to about half where that atom is much the lighter. The layer is held still too, so the stretch of a heavy atom's bond to one of its light atoms can be several times too low. The layer's copies are spectators, and whatever the equation names is added to them. Every structure has that same count, which stay whole on the slab but are arranged anew, and its energy is taken against the layer alone, as its own search arranged it, which needn't be the lowest way. What is added can squeeze the spectators into the rest of a small cell, which can cost more than on a wide face at this coverage. Only a metal atom that is added, bare or in a complex, may bond to spectators, and not if one of its ligands is their like. Any other bond to one counts as another species, and so as another step. Whether such a layer would form, or last at a process's temperature, isn't tested here. Each reactant and product is at its lowest found, in a cell of its own with the whole layer.", "the_layer_alone_in_rev-vdW-DF2": {"copies_by_their_bonds": {"C to 1 Mo (×3); C to 2 Mo (×2); C to 3 Mo": 2}}, "search": "The learned potential PET-MAD began 18 scans and 40 guesses with the bonds half made, tried tops in 64 further arrangements of the spectators, and refined the lowest. DFT tried 3 of its lowest paths, and a lower one may exist. Moves between sites, of the spectators too, are taken to be faster than the step.", "known_errors": ["Against 15 barriers of small molecules on Ru, Rh, Ir and NiAl, derived from measurements (three are those of functionals that match molecular beams, one of them RPBE), the mean absolute error was 0.41 eV (46% of the mean size) in rev-vdW-DF2, 0.50 (55%) in r²SCAN+rVV10, 0.35 (39%) in optB88-vdW and 0.16 (18%) in RPBE. On average rev-vdW-DF2 put the 7 from the gas 0.56 eV (77%) too low, the 5 splittings on the surface 0.29 eV (31%) too low and the 3 recombinations 0.28 eV (22%) too high. In rev-vdW-DF2, 29 differences between them of over 0.2 eV (0.87 on average) were 58% off, and 86% had the right sign. So rev-vdW-DF2 missed our pass mark (0.2 eV and 25%, with differences under 50% off and 85% right in sign). RPBE met it. Trends between faces are barely tested. No measured case had a halogen, a precursor or a large ligand, or was on Mo or a silicide.", "That check is of clean faces. Among spectators only two values were checked, water's binding among O on Ru and CO's barrier to burning among O on Rh (with 0.44 of a layer, against the measured 0.5), and the mean absolute error was 0.18 eV (20% of the mean size) in rev-vdW-DF2, 0.33 (37%) in r²SCAN+rVV10, 0.18 (21%) in optB88-vdW and 0.27 (30%) in RPBE. These are too few for a pass.", "A lower arrangement may exist. A fragment that is no step's reactant has seldom had such a start.", "Of 161 random states and tops on covered faces, a search twice as long from another seed found one lower by over 0.1 eV for 29 (18%), by 1.12 eV at most, and only a higher one for 25. It found one for 1 of the 2 that had none.", "In 14 random cases with no spin in the narrower cells, VASP's r²SCAN+rVV10 gave the saddles' heights over their two ends within 0.008 eV of this program's on average (1.0% of their mean size), and 0.04 eV at worst."], "outcome": "The top is a saddle that was converged on DFT's forces, with a negative curvature along its mode. DFT relaxations from its two sides gave the structures before and after it. Those could stop at 0.05 eV/Å, so either may be a shelf and no true minimum.", "top_above_the_reactants_eV": {"covered": {"rev-vdW-DF2": 0.48, "r²SCAN+rVV10": 0.5, "optB88-vdW": 0.47, "RPBE": 0.53, "range": "0.06 eV, 12% of their mean size (0.03 eV without RPBE)"}, "clean": {"rev-vdW-DF2": 0.38, "r²SCAN+rVV10": 0.4, "optB88-vdW": 0.36, "RPBE": 0.39}}, "top_above_the_free_molecule_eV": {"covered": {"rev-vdW-DF2": -1.21, "r²SCAN+rVV10": -1.43, "optB88-vdW": -1.25, "RPBE": -0.09, "range": "1.34 eV, 135% of their mean size (0.22 eV without RPBE)", "signs": "agree"}, "clean": {"rev-vdW-DF2": -1.31, "r²SCAN+rVV10": -1.54, "optB88-vdW": -1.36, "RPBE": -0.28}}, "top_above_the_products_eV": {"covered": {"rev-vdW-DF2": 1.51, "r²SCAN+rVV10": 1.62, "optB88-vdW": 1.45, "RPBE": 1.55, "range": "0.17 eV, 11% of their mean size (0.17 eV without RPBE)"}, "clean": {"rev-vdW-DF2": 1.51, "r²SCAN+rVV10": 1.61, "optB88-vdW": 1.46, "RPBE": 1.51}}, "reaction_energy_eV": {"covered": {"rev-vdW-DF2": -1.03, "r²SCAN+rVV10": -1.12, "optB88-vdW": -0.98, "RPBE": -1.01, "range": "0.14 eV, 14% of their mean size (0.14 eV without RPBE)", "signs": "agree"}, "clean": {"rev-vdW-DF2": -1.13, "r²SCAN+rVV10": -1.21, "optB88-vdW": -1.1, "RPBE": -1.12}}, "rise_of_the_top_from_the_clean_face_eV": {"rev-vdW-DF2": 0.11, "r²SCAN+rVV10": 0.11, "optB88-vdW": 0.11, "RPBE": 0.2, "range": "0.09 eV, 68% of their mean size (0.00 eV without RPBE)", "signs": "agree"}, "rates": {"about": "By transition-state theory, at kT/h over the highest in free energy of the top and the two sides, with no tunnelling, diffusion or count of equivalent paths. Where two fragments meet, a constant is per site, and is to be multiplied by both coverages. The adsorbate's atoms vibrate harmonically on a rigid slab, with imaginary modes and those under 50 cm⁻¹ raised to that, which understates the entropy of what is loosely bound. They leave out the layer's own vibrations and the entropy of its arrangements.", "°C": [200, 300, 400], "forward": {"rev-vdW-DF2_zero_point_change_to_the_top_eV": -0.05, "rev-vdW-DF2_prefactor_over_the_top_at_300_°C_per_s": "8.4e+12", "log10_rate_constant_per_s": {"rev-vdW-DF2": [8.3, 9.2, 9.8], "r²SCAN+rVV10": [8.1, 9.0, 9.6], "optB88-vdW": [8.4, 9.2, 9.8], "RPBE": [7.7, 8.7, 9.4], "range": [0.7, 0.5, 0.4], "range_without_RPBE": [0.3, 0.2, 0.2]}}, "backward": {"rev-vdW-DF2_zero_point_change_to_the_top_eV": 0.08, "rev-vdW-DF2_prefactor_over_the_top_at_300_°C_per_s": "1.5e+12", "log10_rate_constant_per_s": {"rev-vdW-DF2": [-4.8, -1.8, 0.3], "r²SCAN+rVV10": [-5.9, -2.8, -0.6], "optB88-vdW": [-4.1, -1.3, 0.7], "RPBE": [-5.2, -2.1, 0.0], "range": [1.8, 1.5, 1.3], "range_without_RPBE": [1.8, 1.5, 1.3]}}, "from_the_gas": {"about": "Of an ideal gas that is trapped at every collision, and then either leaves or takes this step, on 15 sites a nm². It assumes a free way to where the path begins, which may be a ready hole in the layer, so the real chance may be orders of magnitude lower.", "collisions_per_site_and_s_at_10_Pa": [12000.0, 11000.0, 10000.0], "log10_chance_per_collision_if_the_way_in_is_free": {"rev-vdW-DF2": [0.0, 0.0, 0.0], "r²SCAN+rVV10": [0.0, 0.0, 0.0], "optB88-vdW": [0.0, 0.0, 0.0], "RPBE": [-3.8, -3.9, -3.9], "range": [3.8, 3.9, 3.9], "range_without_RPBE": [0.0, 0.0, 0.0]}}}, "in_rev-vdW-DF2": {"apart": {"HCOOH*": "O to 2 Mo; C to 1 Mo; O to 1 Mo", "CHOH*": "C to 3 Mo; H to 1 Mo", "O*": "O to 3 Mo"}, "along_the_path": {"before": {"eV_against_the_top_on_the_structures_mesh": -0.47, "parting_O1–C2_Å": 1.42, "bonded": "O to 2 Mo; C to 1 Mo; O to 1 Mo"}, "top": {"eV_against_the_top_on_the_structures_mesh": 0.0, "parting_O1–C2_Å": 1.95, "bonded": "O to 3 Mo; C to 1 Mo; O to 1 Mo"}, "after": {"eV_against_the_top_on_the_structures_mesh": -1.31, "parting_O1–C2_Å": 2.79, "bonded": "O to 3 Mo; C to 2 Mo; O to 1 Mo"}}, "at_the_top": {"bonds_to_the_slab_Å": {"O1–Mo(s)": [2.06, 2.06, 2.26], "C2–Mo(s)": [2.09], "O4–Mo(s)": [2.36]}, "own_bonds_Å": {"C2–H3": 1.1, "C2–O4": 1.37, "O4–H5": 0.98}, "bader_charge_e": -1.19, "bader_charges_e": {"O1": -1.02, "C2": 0.35, "H3": 0.06, "O4": -1.14, "H5": 0.57}, "work_function_eV": {"the_layer_alone": 3.99, "with_it": 3.68}, "wavenumbers_cm-1": "320i 156 202 271 279 373 418 462 502 857 1039 1119 1301 2974 3456", "to_the_nearest_spectators_Å": ["O4–H(l) 2.41", "H5–H(l) 4.00"], "structure_Å": "O1 0.00 0.00 1.22; C2 1.78 0.34 1.95; H3 1.42 0.79 2.89; O4 2.21 -0.95 2.12; H5 1.74 -1.44 2.82; Mo(s) -0.23 -1.57 -0.09; Mo(s) -1.20 1.04 -0.09; Mo(s) 1.59 1.04 -0.01; Mo(s) 2.57 -1.65 -0.10; H(l) 4.49 -1.57 2.61; H(l) 0.42 -5.21 2.44"}}, "notes": ["Some of the clean face's values are from a cell of another width."], "doubts": ["The barrier to getting through the layer from the gas has no estimate here, and may be what limits this step.", "Some of these results are doubtful; see the notes after them."], "notes_on_the_results": {"doubts": ["In rev-vdW-DF2 1 of 5 starts of CHOH* on the clean face didn't stay as they were. The lowest of those became COH* + H*, 0.67 eV below the given state, which may be short-lived."]}, "run_times": ["a search for a fragment's layers with the learned potential PET-MAD (175 atoms): 1,630 s on 16 vCPUs (AMD EPYC).", "anneals by molecular dynamics, and relaxations with a learned potential, and not DFT (130 atoms): 56 s on one shared H100.", "relaxations with a learned potential, and not DFT (130 atoms): 2 s on one shared H100.", "rev-vdW-DF2 relaxation of a slab in our DFT code, 4 runs (130 atoms): 280 to 447 s each on 16 vCPUs (AMD EPYC).", "rev-vdW-DF2 single point on a slab in our DFT code, with a search for lower electronic states, 3 runs (130 to 135 atoms): 67 to 724 s each on 16 vCPUs (AMD EPYC).", "a search for a fragment's poses with the learned potential PET-MAD (105 atoms): 440 s on 16 vCPUs (AMD EPYC).", "a search for a step's saddles with the learned potential PET-MAD, 2 runs (105 to 135 atoms): 1,589 to 1,810 s each on 16 vCPUs (AMD EPYC, Intel Xeon).", "a search for a fragment's poses among spectators with the learned potential PET-MAD (135 atoms): 1,172 s on 16 vCPUs (Intel Xeon).", "rev-vdW-DF2 search for a saddle and its ends in our DFT code, with the learned potential PET-MAD choosing the steps (135 atoms): 3,964 s on 16 vCPUs (Intel Xeon).", "r²SCAN+rVV10 single point on a slab in our DFT code, with a search for lower electronic states, 2 runs (130 to 135 atoms): 317 to 367 s each on 16 vCPUs (AMD EPYC).", "optB88-vdW single point on a slab in our DFT code, with a search for lower electronic states, 2 runs (130 to 135 atoms): 108 to 180 s each on 16 vCPUs (AMD EPYC).", "RPBE single point on a slab in our DFT code, with a search for lower electronic states, 2 runs (130 to 135 atoms): 120 to 148 s each on 16 vCPUs (AMD EPYC, Intel Xeon).", "rev-vdW-DF2 force constants of an adsorbate by finite differences in our DFT code (135 atoms): 1,466 s on 16 vCPUs (Intel Xeon)."]}